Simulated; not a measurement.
{"formula": "CrCoIr6", "space_group": "P-6m2", "property": "orbital make-up of the electronic states", "method": {"name": "r²SCAN, with Löwdin's projections of the states", "program": "our DFT code", "known_error": "In our tests on 61 crystals, our DFT code and VASP agreed within 0.05 eV on a centre and 1 point on a share nine times in ten, but another choice of orbitals often changes a share by 10 to 60% of itself, and typically moves a centre by 0.1 eV, or by 0.3 for an early metal's d and 0.7 for a metal's p."}, "notes": ["Our DFT code projects the states on free atoms' orbitals, made orthogonal by Löwdin's method, and our own script averages over energy, so counts and shares are approximate.", "A shell's centre is the mean energy of the middle 80% of its filled states, over all its element's atoms, and its marks are the means around their 10% and 90% points. Its count includes its share of the bonds, so a formally empty shell has one too.", "Energies are from the Fermi level, and states are counted down to −12 eV, or −17 for Cr 3d. A shell may have gaps between its marks, so its centre is a mean and needn't be a level. Weight in a distant band can pull a mark far out, and the centre too.", "Densities of states are of both spins, and are converged to about 5%, except beside narrow peaks and in dips. Those at the Fermi level are averaged over about 0.1 eV, so beside a steep edge they take in its tail.", "The rest of the states lies in shells that aren't named, such as most elements' outer s, or in no orbital, as between the atoms. Most metals' empty p shells aren't projected on, so their neighbours' counts and shares take in part of that weight.", "These states are calculated without spin–orbit coupling, which would split Ir 5d.", "The remaining notes are on the crystal's structure and ground state.", "r²SCAN puts the magnetic metals Cr, Fe and Co too low in energy beside many of their compounds, so one that has been made can seem unstable, most of all where that element is among its competing phases.", "r²SCAN can give a metal moments that are too large, or that the real one lacks, and can choose the wrong order."], "structure": {"cell": {"a": 5.412, "c": 4.307}, "sites": [["Cr", "1a", 0, 0, 0], ["Co", "1d", "1/3", "2/3", 0.5], ["Ir", "3j", 0.4975, 0.5025, 0], ["Ir", "3k", 0.8344, 0.1656, 0.5]], "relaxed_in": "r²SCAN", "starting_structure": "a calculated one from the Open Quantum Materials Database"}, "values": {"filled_shells": {"Cr 3d": {"electrons_per_atom": 5.0, "centre_eV": -2.57, "lower_mark_eV": -5.9, "upper_mark_eV": -0.6}, "Co 3d": {"electrons_per_atom": 7.6, "centre_eV": -2.94, "lower_mark_eV": -5.5, "upper_mark_eV": -0.7}, "Ir 5d": {"electrons_per_atom": 7.9, "centre_eV": -3.87, "lower_mark_eV": -6.6, "upper_mark_eV": -1.0}}, "states_at_the_fermi_level_per_eV_per_atom": 0.75, "mean_states_per_eV_per_atom_in_ranges_from_the_fermi_level": {"−1.5 to 0 eV": 1.0, "−0.3 to 0 eV": 0.92, "0 to 0.3 eV": 0.73, "0 to 1.5 eV": 1.06}, "shares_at_the_fermi_level_percent": {"Ir 5d": 60, "Co 3d": 18, "Cr 3d": 13, "the rest": 8}, "states_at_the_fermi_level_per_eV_per_atom_of_its_element": {"Cr 3d": 0.81, "Co 3d": 1.09, "Ir 5d": 0.61}}, "ground_state": {"method": "r²SCAN", "program": "our DFT code", "energy_above_hull_meV_per_atom": 57, "magnetic_order": "ferrimagnetic"}, "notes_on_the_results": {"notes": ["Within 1.5 eV of the Fermi level the density of states, per eV and atom and averaged over about 0.1 eV, is highest (1.41) at +1.05 eV. Within 1.5 eV of the Fermi level it is lowest (0.72) at +0.20 eV."]}, "run_times": {"this_property": ["Our DFT code, r²SCAN single point with density of states (8 atoms, 8×8×8 k-mesh, 2,940-point k-mesh for the density of states, spin-polarised): 60 s on 16 vCPUs (Intel Xeon)."]}}